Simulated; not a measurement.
{"material": "amorphous SiO₂/largely crystalline HfO₂ with an oxide layer of 75% Ba and 25% Rb", "family": "dipole layers between amorphous silica and largely crystalline hafnia", "design": {"dopant": "Ba", "codopant": "Rb", "share": 25}, "added_cations_1e14_per_cm2": {"Ba": 5.44, "Rb": 1.81}, "method": "Learned potentials made this structure. NEP89 quenched the two films, and PET-MAD relaxed them, and then, with every mass set to 25 u, melted the middle of the stack at 5000 K, held it at 3200 K for 4.5 ps, cooled it to 1400 K in 9 ps and then to 100 K, and relaxed it. r²SCAN at 500 eV (PAW, Γ point, dipole correction) then relaxed it for up to 12 steps, towards 0.12 eV/Å. Atoms tagged 0 stayed where the potentials put them, and those tagged 2 moved as one body. The undoped stacks' and crystalline oxides' values were calculated beforehand in the DFT code, with the same PAW files. A threshold shift is the vacuum step of a blank, which is the same stack with a layer of HfO₂, less this stack's.", "check_against_measurements": "This method missed its check: for six elements, differences between mean shifts were 0.32 V off, where 0.25 was allowed and predicting no change gives 0.44. That supports a large change's direction, and not its size. The other quantities are unchecked. No measured shift was compared for Ba. No measured shift was compared for Rb.", "limits": "There is no silicon channel, gate metal or fixed charge, and the layer was put at the interface by hand. The potentials have no explicit long-range electrostatics. PET-MAD's energies favour large dipoles more than r²SCAN's do, so it probably exaggerates differences between layers. The slab's free faces can set its gap. The melt's height is fixed by an assumed volume for each oxide, which the added thickness mostly repeats.", "note": "This is one small glass. Its step scatters from glass to glass by 0.6 to 1.2 V, depending on the layer, so only the mean of many is a prediction. A state's shares are as the DFT code divides it among the atoms, and another division would give other shares.", "zero_of_the_shifts": "The blank only adds HfO₂ to HfO₂, which should shift nothing, yet its vacuum step lies 0.26 ± 0.05 V from that of the stack with no layer, for an unknown cause. So the zero of these shifts is unsure by about that much, and those from the blank were mostly more negative than the measured ones.", "threshold_shift_of_all_cells_V": {"mean": -1.419, "standard_error": 0.091, "cells": 123, "mean_from_the_stack_with_no_layer": -1.155}, "r2SCAN": {"vacuum_step_hafnia_less_silica_eV": -0.318, "slab_gap_eV": 4.18, "highest_filled_state_shares": {"Si": 0.0, "O": 0.96, "Hf": 0.04, "Ba": 0.0, "Rb": 0.0}, "lowest_empty_state_shares": {"Si": 0.04, "O": 0.57, "Hf": 0.19, "Ba": 0.13, "Rb": 0.07}, "threshold_shift_V": -1.764, "largest_force_left_eV_per_angstrom": 0.086, "dopants": {"Ba": {"effective_coordination_number": 5.12, "oxygen_bond_angstrom": 2.667, "share_of_its_oxygens_on_Si": 0.85, "share_of_its_oxygens_on_Hf": 0.31}, "Rb": {"effective_coordination_number": 5.11, "oxygen_bond_angstrom": 2.86, "share_of_its_oxygens_on_Si": 0.6, "share_of_its_oxygens_on_Hf": 0.6}}, "Si_O_Si_bridges": 38, "oxygens_on_one_Si": 20, "O_O_bonds": 0}, "structure_from_the_learned_potentials": {"cell_angstrom": [10.5, 10.5, 30.0], "elements": "Si Si Si O O Si O Si O O O O O Si O Si O Si O O O Si O O Si O O O O O Si Si Si O Si Si O Si O O O O Si O Si O O O O O Si Si O O O Si Si O O O Si O O Si O O O O O O O O Hf O O O Hf O O O O O O O O O O O Hf Hf O O O O Hf O Hf Hf Hf Hf Hf O O O O Hf O Hf O Hf Hf O O O O Hf O O Hf O Hf Hf Hf O O Hf Hf O Hf Hf O O O O Hf O O O O O O O O O O Ba Ba Ba O Ba O O Rb O Ba Ba O Rb O", "tags": "100000100111101010100010000011111100110000011010001111111110111101101000122212212212222111111221112121211212122211211122211221112212212111221221111111111111111", "positions_angstrom": [[5.338, 6.319, 16.986], [4.351, 6.326, 8.992], [2.448, 8.462, 8.144], [2.838, 4.144, 6.304], [7.627, 9.33, 5.446], [5.653, 1.527, 7.893], [5.07, 0.915, 9.269], [7.677, 0.293, 6.14], [6.146, 0.677, 6.574], [2.191, 8.899, 12.276], [7.799, 0.898, 20.672], [3.868, 6.266, 10.546], [4.351, 7.565, 16.641], [7.079, 5.138, 6.246], [6.902, 8.66, 13.566], [1.261, 4.443, 6.553], [6.366, 5.998, 15.796], [0.442, 7.311, 6.494], [5.752, 2.6, 18.815], [1.574, 8.473, 6.76], [0.241, 3.421, 5.752], [9.214, 2.897, 6.068], [7.961, 4.08, 12.147], [8.537, 1.519, 5.409], [8.112, 7.9, 6.076], [5.745, 7.101, 8.834], [7.882, 7.853, 7.697], [10.353, 6.924, 7.945], [10.004, 3.712, 10.371], [9.943, 2.253, 12.631], [9.854, 7.27, 9.496], [9.356, 10.182, 10.717], [7.775, 10.008, 13.45], [0.359, 6.188, 10.197], [7.291, 6.694, 8.686], [4.309, 4.074, 6.982], [4.448, 10.204, 14.803], [9.163, 1.11, 19.811], [3.362, 9.729, 8.491], [4.557, 2.524, 7.294], [8.149, 4.062, 5.684], [8.451, 0.153, 7.558], [8.473, 1.536, 8.426], [9.489, 8.826, 9.82], [4.125, 10.204, 9.844], [7.405, 5.312, 7.838], [1.558, 8.54, 9.574], [3.285, 7.091, 8.058], [7.002, 2.208, 8.496], [9.685, 7.836, 5.642], [5.174, 0.93, 13.955], [9.496, 3.619, 11.979], [8.349, 6.608, 9.881], [2.75, 0.294, 10.559], [10.393, 4.772, 12.784], [0.551, 6.239, 13.029], [3.043, 5.202, 11.511], [8.943, 1.022, 9.869], [10.156, 7.442, 12.5], [4.376, 4.826, 8.416], [1.722, 9.533, 10.913], [4.866, 9.126, 10.685], [4.475, 4.961, 17.292], [0.664, 4.652, 9.752], [0.984, 4.418, 8.173], [2.15, 6.071, 12.596], [4.052, 4.21, 12.201], [9.368, 2.627, 7.666], [8.919, 10.127, 14.546], [7.318, 6.586, 5.511], [1.026, 5.926, 5.916], [5.529, 4.662, 6.056], [4.328, 1.156, 19.064], [3.943, 6.366, 22.768], [6.43, 1.12, 24.527], [3.943, 9.866, 22.77], [6.769, 2.959, 20.442], [6.473, 6.367, 22.57], [1.226, 6.362, 22.592], [9.435, 10.303, 18.906], [6.43, 4.618, 24.525], [3.631, 1.113, 24.588], [3.438, 2.389, 17.486], [8.87, 8.114, 24.591], [1.185, 4.613, 24.548], [6.43, 8.123, 24.52], [9.2, 2.86, 22.776], [0.079, 7.957, 20.864], [6.403, 6.339, 20.357], [1.346, 6.367, 20.494], [5.352, 8.061, 20.949], [0.074, 4.595, 20.914], [2.551, 4.633, 19.984], [6.472, 9.874, 22.566], [2.482, 6.364, 24.171], [1.682, 5.248, 16.866], [9.588, 4.376, 18.933], [9.51, 8.3, 19.143], [10.318, 1.111, 23.071], [2.97, 8.364, 17.787], [7.723, 9.865, 24.155], [0.03, 6.292, 18.898], [1.227, 9.865, 22.59], [2.659, 7.449, 19.477], [5.469, 4.593, 20.907], [2.482, 2.862, 24.171], [1.767, 1.158, 14.935], [10.315, 4.611, 23.073], [0.778, 3.235, 18.641], [7.723, 6.364, 24.158], [2.482, 9.864, 24.171], [9.199, 9.862, 22.774], [7.823, 4.783, 19.966], [7.776, 8.125, 20.052], [6.475, 2.863, 22.568], [6.466, 9.73, 20.489], [9.165, 7.769, 17.274], [10.402, 1.444, 20.807], [7.723, 2.861, 24.157], [3.63, 8.114, 24.587], [5.061, 4.616, 23.052], [1.439, 2.869, 20.53], [2.767, 4.21, 18.009], [1.227, 2.858, 22.589], [3.946, 2.865, 22.772], [0.068, 6.412, 16.654], [3.328, 1.025, 15.973], [8.277, 10.116, 11.89], [5.06, 8.118, 23.049], [5.062, 1.116, 23.051], [5.318, 1.101, 20.92], [1.186, 8.115, 24.548], [8.869, 4.611, 24.589], [4.512, 1.19, 12.546], [10.316, 8.114, 23.073], [5.546, 10.055, 18.8], [2.772, 1.548, 20.156], [1.32, 8.118, 16.852], [1.186, 1.115, 24.548], [8.872, 1.11, 24.59], [8.637, 2.496, 19.06], [9.2, 6.363, 22.779], [3.629, 4.615, 24.586], [6.79, 0.829, 13.771], [0.343, 6.429, 14.674], [0.654, 9.238, 14.332], [2.033, 2.106, 12.394], [6.017, 2.791, 11.266], [3.207, 10.344, 17.65], [7.953, 6.356, 13.52], [0.368, 10.393, 11.253], [4.864, 2.122, 15.068], [9.877, 2.292, 15.386], [9.259, 4.791, 17.027], [6.524, 3.5, 16.523], [4.453, 8.11, 12.89], [2.044, 4.299, 10.562], [6.924, 9.17, 16.476], [6.024, 6.607, 18.444]]}, "structure_after_r2SCAN": {"cell_angstrom": [10.5, 10.5, 30.0], "elements": "Si Si Si O O Si O Si O O O O O Si O Si O Si O O O Si O O Si O O O O O Si Si Si O Si Si O Si O O O O Si O Si O O O O O Si Si O O O Si Si O O O Si O O Si O O O O O O O O Hf O O O Hf O O O O O O O O O O O Hf Hf O O O O Hf O Hf Hf Hf Hf Hf O O O O Hf O Hf O Hf Hf O O O O Hf O O Hf O Hf Hf Hf O O Hf Hf O Hf Hf O O O O Hf O O O O O O O O O O Ba Ba Ba O Ba O O Rb O Ba Ba O Rb O", "tags": "100000100111101010100010000011111100110000011010001111111110111101101000122212212212222111111221112121211212122211211122211221112212212111221221111111111111111", "positions_angstrom": [[6.192, 5.874, 17.127], [4.351, 6.326, 8.992], [2.448, 8.462, 8.144], [2.838, 4.144, 6.304], [7.627, 9.33, 5.446], [5.653, 1.527, 7.893], [5.098, 0.895, 9.265], [7.677, 0.293, 6.14], [6.146, 0.677, 6.574], [2.297, 8.889, 12.34], [8.712, 0.344, 20.705], [3.979, 6.2, 10.564], [5.281, 7.182, 16.807], [7.079, 5.138, 6.246], [7.169, 8.502, 13.595], [1.261, 4.443, 6.553], [7.139, 5.481, 15.886], [0.442, 7.311, 6.494], [6.698, 2.073, 18.828], [1.574, 8.473, 6.76], [0.241, 3.421, 5.752], [9.214, 2.897, 6.068], [8.21, 3.81, 12.326], [8.537, 1.519, 5.409], [8.112, 7.9, 6.076], [5.745, 7.101, 8.834], [7.882, 7.853, 7.697], [10.353, 6.924, 7.945], [10.102, 3.631, 10.41], [10.338, 2.124, 12.668], [9.87, 7.221, 9.5], [9.428, 10.161, 10.73], [8.05, 9.846, 13.541], [0.368, 6.14, 10.204], [7.291, 6.694, 8.686], [4.309, 4.074, 6.982], [4.762, 9.913, 14.901], [10.089, 0.63, 19.896], [3.362, 9.729, 8.491], [4.557, 2.524, 7.294], [8.149, 4.062, 5.684], [8.451, 0.153, 7.558], [8.473, 1.536, 8.426], [9.511, 8.769, 9.874], [4.181, 10.159, 9.819], [7.405, 5.312, 7.838], [1.618, 8.502, 9.611], [3.285, 7.091, 8.058], [7.002, 2.208, 8.496], [9.685, 7.836, 5.642], [5.441, 0.633, 14.015], [9.763, 3.457, 12.052], [8.356, 6.573, 9.876], [2.864, 0.232, 10.625], [10.627, 4.658, 12.799], [0.874, 6.052, 13.134], [3.225, 5.025, 11.451], [8.928, 0.989, 9.875], [10.453, 7.291, 12.758], [4.376, 4.826, 8.416], [1.801, 9.487, 10.963], [4.971, 9.032, 10.536], [5.252, 4.578, 17.434], [0.724, 4.604, 9.772], [0.984, 4.418, 8.173], [2.433, 5.894, 12.6], [4.239, 3.949, 12.015], [9.368, 2.627, 7.666], [9.258, 9.912, 14.569], [7.318, 6.586, 5.511], [1.026, 5.926, 5.916], [5.529, 4.662, 6.056], [5.195, 0.711, 19.128], [4.88, 5.883, 22.852], [7.367, 0.637, 24.612], [4.88, 9.383, 22.854], [7.665, 2.446, 20.495], [7.409, 5.884, 22.655], [2.162, 5.879, 22.676], [10.445, 9.872, 18.951], [7.366, 4.134, 24.609], [4.568, 0.629, 24.672], [4.331, 2.012, 17.573], [9.807, 7.631, 24.675], [2.122, 4.13, 24.632], [7.367, 7.64, 24.605], [10.136, 2.376, 22.86], [0.961, 7.499, 20.962], [7.309, 5.828, 20.454], [2.226, 5.927, 20.581], [6.266, 7.557, 21.043], [0.969, 4.139, 21.0], [3.41, 4.206, 20.057], [7.409, 9.39, 22.651], [3.419, 5.88, 24.255], [2.486, 4.756, 16.833], [10.445, 3.93, 19.039], [10.419, 7.875, 19.223], [11.254, 0.628, 23.155], [3.84, 7.981, 17.882], [8.66, 9.381, 24.24], [0.895, 5.858, 18.983], [2.163, 9.381, 22.674], [3.507, 7.016, 19.531], [6.369, 4.092, 20.973], [3.418, 2.379, 24.255], [2.082, 0.832, 15.218], [11.251, 4.128, 23.158], [1.659, 2.783, 18.721], [8.66, 5.881, 24.242], [3.418, 9.38, 24.256], [10.136, 9.379, 22.858], [8.726, 4.311, 20.102], [8.667, 7.721, 20.074], [7.411, 2.379, 22.652], [7.305, 9.243, 20.566], [10.064, 7.43, 17.324], [11.318, 0.973, 20.902], [8.659, 2.377, 24.241], [4.567, 7.63, 24.671], [5.998, 4.133, 23.136], [2.325, 2.425, 20.624], [3.532, 3.794, 18.078], [2.164, 2.374, 22.673], [4.882, 2.382, 22.856], [0.885, 5.964, 16.746], [3.718, 0.685, 16.141], [8.398, 10.138, 11.955], [5.997, 7.634, 23.134], [5.999, 0.633, 23.135], [6.236, 0.653, 20.975], [2.123, 7.632, 24.632], [9.806, 4.127, 24.673], [4.876, 0.726, 12.543], [11.252, 7.631, 23.157], [6.273, 9.514, 18.903], [3.697, 1.151, 20.266], [2.233, 7.641, 16.91], [2.123, 0.632, 24.632], [9.809, 0.627, 24.674], [9.551, 2.035, 19.205], [10.137, 5.88, 22.863], [4.566, 4.132, 24.67], [7.075, 0.647, 14.014], [0.91, 6.111, 14.77], [0.994, 8.925, 14.645], [2.401, 1.919, 12.646], [6.338, 2.47, 11.344], [3.894, 9.986, 17.787], [8.239, 6.161, 13.573], [0.452, 10.36, 11.195], [4.972, 1.89, 14.96], [10.244, 2.054, 15.443], [10.111, 4.379, 17.16], [6.903, 2.939, 16.379], [4.671, 8.098, 12.755], [2.132, 4.247, 10.518], [7.702, 8.712, 16.639], [6.965, 6.111, 18.537]]}, "run_times": ["melt and quench of 2 cells with the learned potential PET-MAD, 64 runs (159 atoms): 1,761 to 6,635 s each on 4 vCPUs (AMD EPYC, Intel Xeon).", "r²SCAN relaxation, 123 runs (159 atoms): 126 to 4,817 s each on 16 vCPUs (AMD EPYC, Intel Xeon).", "HSE06 single point, 4 runs (159 atoms): 655 to 1,001 s each on 16 vCPUs (Intel Xeon)."]}